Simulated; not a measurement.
{"formula": "BaPr2ZnS5", "space_group": "I4/mcm", "property": "lattice thermal conductivity", "of": {"temperature_K": 600}, "method": {"name": "the phonons' Boltzmann equation with three-phonon, four-phonon and isotope scattering, and wave-like tunnelling between branches, on forces from r²SCAN", "program": "Our DFT code, phono3py 4.13 and FourPhonon 1.3, with our own scripts for the force constants", "known_error": "In our tests near 300 K, some in PBEsol, crystals that were too anharmonic for this method or had imaginary modes came out at 0.3 to 4 times the measured value."}, "notes": ["An element's sites are numbered in the order in which the structure lists them.", "Wavevectors q are in the reciprocal axes of the conventional cell.", "Our tests of these vibrations against measurement had no crystal with a partly filled 4f shell in the core.", "The remaining notes are on the crystal's structure and ground state.", "Pr is calculated as trivalent, with its 4f electrons held in the core, so their moment and levels are left out. Its PAW file is pslibrary's, regenerated with an added f projector that was set by agreement with VASP.", "The gap in r²SCAN is typically 20 to 30% too narrow, by our tests."], "caution": "Some of these results are doubtful; see the notes after them.", "structure": {"cell": {"a": 7.947, "c": 13.659}, "sites": [["Ba", "4a", 0, 0, 0.25], ["Pr", "8h", 0.1621, 0.6621, 0], ["Zn", "4b", 0, 0.5, 0.25], ["S", "4c", 0, 0, 0], ["S", "16l", 0.1488, 0.6488, 0.3646]], "relaxed_in": "r²SCAN", "starting_structure": "a measured one from the Crystallography Open Database"}, "values": {"conductivity_W_per_m_K": null}, "ground_state": {"method": "r²SCAN", "program": "our DFT code", "energy_above_hull_meV_per_atom": 5, "magnetic_order_without_4f_moments": "none"}, "notes_on_the_results": {"notes": ["The conductivity isn't settled, since at 600 K the calculated widths of its phonons are on average 8.6% of their frequencies, and we trust this perturbation theory only up to 8%. The fitted force constants give no imaginary phonon.", "The solution itself came to 0.81 W/(m K), as a mean over directions. That and the figures below may be far off, and count as no values. In our tests, crystals that were too anharmonic mostly came out at 0.4 to 0.9 times their measured conductivities, but CuI at 4 times. The force constants were fitted to the forces in 66 randomly displaced supercells, with Born charges found by perturbation theory in our DFT code with r²SCAN.", "By direction, the solution came to 0.82 W/(m K) in the plane of a and b, and 0.79 along c.", "The heat capacity is 1.70 MJ/(m³ K). In displacements as large as classical thermal motion's, the cubic forces are 25% of the harmonic ones. The strongest bonds set that figure, which says little of a loosely held atom. Over all the modes, most of which carry little heat, the phonons' widths are on average 8.6% of their frequencies. Four-phonon collisions make 16% of the scattering of those that carry the heat.", "Half of the heat is carried by phonons below 40 cm⁻¹, and nine tenths below 136, in a spectrum that reaches 396 and whose widest gap runs from 260 to 315. Half is carried by free paths of over 9.1 nm, in modes that hold 0.49% of the heat capacity. Half is carried by phonons that are faster than 2.4 km/s, and half by those that live longer than 3.1 ps. These medians follow whichever modes still carry the heat, so more scattering can raise them.", "By frequency, in steps of 20 cm⁻¹ from zero, the shares of the heat are 10, 42, 21, 4, 7, 4, 3, 3, 2 and 1%, with 4% above 200. By branch, counted from the lowest at each wavevector, the first 6 carry 21, 25, 26, 1, 0 and 0%, and the other 48 together 26%.", "These are the 8 modes with the largest shares of the heat on this mesh of 490 wavevectors, each with its number of equivalent wavevectors, its frequency, speed and lifetime, and their joint share: branch 2 at q = (1/7, 0, 0), ×4, 17 cm⁻¹, 2.8 km/s, 23 ps, 5.5%; branch 3 at q = (1/7, 0, 0), ×4, 27 cm⁻¹, 4.5 km/s, 8.9 ps, 5.4%; branch 3 at q = (0, 0, 1/5), ×2, 24 cm⁻¹, 4.8 km/s, 20 ps, 5.4%; branch 1 at q = (1/7, 0, 1/5), ×8, 20 cm⁻¹, 2.5 km/s, 14 ps, 4.4%; branch 3 at q = (1/7, 0, 1/5), ×8, 36 cm⁻¹, 4.3 km/s, 4.7 ps, 4.3%; branch 2 at q = (1/7, 0, 1/5), ×8, 22 cm⁻¹, 2.7 km/s, 9.7 ps, 3.5%; branch 3 at q = (1/7, 1/7, 1/5), ×8, 46 cm⁻¹, 4.2 km/s, 3.3 ps, 2.5%; branch 3 at q = (1/7, 1/7, 0), ×4, 40 cm⁻¹, 4.3 km/s, 5.1 ps, 2.4%. The modes nearest Γ also stand for the longer waves that the mesh misses, so their shares, and those of the lowest frequencies, depend on the mesh. The four-phonon rates are sampled at random, so the lifetime and share of a mode that is scattered mostly that way can be far off.", "It would be 13% higher without four-phonon scattering, the same with one isotope of each element, and the same by relaxation times. Tunnelling between modes gives 37% of it, or 0.30 W/(m K), which is left out of the shares of the heat above. Our own correction for the longest sound waves, which phono3py's mesh samples poorly, gives 10% of the conductivity. In grains of 100 nm, whose walls scatter every phonon, it is 0.73 W/(m K), or 90% as much. That includes 0.30 W/(m K) of tunnelling, which was calculated again with the walls' scattering added to the modes' widths. Of the heat in those grains, tunnelling aside, half is carried below 46 cm⁻¹ and nine tenths below 148, and the lowest three branches carry 67%. With tunnelling, the conductivity within such a grain is 0.74 W/(m K) along a, 0.74 along b and 0.69 along c. Tunnelling isn't calculated again for the mean values without four-phonon scattering and with one isotope of each element, but is held at 0.30 W/(m K).", "By the fitted force constants, the lowest optical mode at Γ is 63 cm⁻¹, moving the atoms mostly along c, with 91% of its kinetic energy on Ba; and the lowest mode of the waves that double the cell, at the zone-boundary point q = (0, 0, 1), is 50 cm⁻¹, moving the atoms mostly perpendicular to c, with 60% of its kinetic energy on Pr, 20% on S (17% on S2) and 10% on Zn. A mode can be low because its atoms are heavy, so these shares needn't show which atom is held most loosely.", "At 600 K its phonons are strongly damped. Heat then also shifts their frequencies, which is left out, and can change the value by a third or more. The 4f levels of Pr, which scatter phonons and hold heat in a real crystal, are left out.", "A separate calculation of its harmonic spectrum, by frozen waves, found no imaginary mode at its own wavevectors."]}, "run_times": {"this_property": ["Drawing of randomly displaced supercells: 2 s on 4 vCPUs (AMD EPYC).", "Our DFT code, r²SCAN single point, 70 runs: from 9 s (54 atoms, 4 k-points) to 52 s (90 atoms, 12 k-points) on 16 vCPUs (AMD EPYC), summing to 23 min.", "Our DFT code, r²SCAN DFPT permittivity and Born charges with their ground state (18 atoms, 32 k-points, 32-point k-mesh for the field's response in a reduced basis): 2.3 min on 16 vCPUs (AMD EPYC).", "phono3py and FourPhonon, phonon Boltzmann transport with three-phonon scattering and randomly sampled four-phonon processes, after a fit of force constants to given forces (18 atoms, 490 three-phonon q-points): 5.2 min on 16 vCPUs (AMD EPYC).", "Together these used 8.0 vCPU-hours."]}}